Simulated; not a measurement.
{"formula": "BaFeRuP2", "space_group": "I-4m2", "property": "band gap", "method": {"name": "HSE06, without phonons or spin–orbit coupling", "program": "dft", "known_error": "In our tests HSE06 closed several narrow gaps, of up to 0.3 eV, and an optical one of 0.75 eV. A zero can also be false where the real crystal has a lower symmetry."}, "notes": ["The run keeps the crystal's symmetry, so it could miss a gap that needs orbitals or charges to order.", "The remaining notes are on the crystal's structure and ground state.", "r²SCAN puts the magnetic metals Cr, Fe and Co too low in energy beside many of their compounds, so one that has been made can seem unstable, most of all where that element is among its competing phases.", "r²SCAN can give a metal moments that are too large, or that the real one lacks, and can choose the wrong order."], "values": {"band_gap_eV": 0.0}, "structure": {"cell": {"a": 3.921, "c": 12.603}, "sites": [["Ba", "2a", 0, 0, 0], ["Fe", "2c", 0, 0.5, 0.25], ["Ru", "2d", 0, 0.5, 0.75], ["P", "4e", 0, 0, 0.3453]], "relaxed_in": "r²SCAN", "starting_structure": "a calculated one from the Alexandria database"}, "ground_state": {"method": "r²SCAN", "program": "dft", "energy_above_hull_meV_per_atom": 48, "band_gap_eV": 0.0, "magnetic_order": "antiferromagnetic"}, "notes_on_the_results": {"notes": ["The valence and conduction bands overlap, by at least 0.43 eV."]}, "run_times": {"this_property": ["HSE06 single point with band energies (10 atoms, 90 k-points, bands at 13 k-points, spin-polarised): 55 s on 16 vCPUs (AMD EPYC).", "HSE06 single point (10 atoms, 90 k-points, spin-polarised): 40 s on 16 vCPUs (AMD EPYC).", "Together these used 25 vCPU-minutes."]}}